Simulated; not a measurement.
{"formula": "Ba3BiN", "space_group": "P6_3/mmc", "property": "effective masses", "method": {"name": "r²SCAN+rVV10 without spin–orbit coupling or phonons, as the bare bands' conductivity masses, averaged over each edge's carriers at 300 K", "program": "The DFT code and BoltzTraP2 26.3.1", "known_error": "Without spin–orbit coupling, masses in compounds of Tl, Pb, Bi, Po or At can be far off, and in our tests on two lead chalcogenides were about four times the measured ones or more."}, "notes": ["A carrier's mass is the harmonic mean over directions.", "The distance to the next band is the least at one k-point, among the states within 0.1 eV of the edge.", "Spin–orbit coupling on its heavy atoms can change the masses markedly.", "The remaining notes are on the crystal's structure and ground state.", "Without spin–orbit coupling, the gap in r²SCAN+rVV10 of a compound of Pb, Bi or Po can be far wider than the real one, as it is in PbTe and Bi₂Te₃.", "With spin–orbit coupling a gap in r²SCAN+rVV10 is usually too narrow, so it needn't be nearer the real one than the gap without."], "caution": "The crystal's structure or ground state is in some doubt; see the notes after the results.", "values": {"electron_mass_mₑ": 0.45, "electron_masses_by_direction_mₑ": {"in the ab plane": 0.34, "along c": 1.4}, "electron_density_of_states_mass_mₑ": 0.82, "effective_density_of_conduction_states_at_300_K_per_cm3": 1.9e+19, "conduction_bottom_at": "Γ", "distance_to_the_next_conduction_band_eV": 0.0, "hole_mass_mₑ": 0.31, "hole_masses_by_direction_mₑ": {"in the ab plane": 0.47, "along c": 0.18}, "hole_density_of_states_mass_mₑ": 0.31, "effective_density_of_valence_states_at_300_K_per_cm3": 4.3e+18, "valence_top_at": "Γ", "distance_to_the_next_valence_band_eV": 0.09}, "structure": {"cell": {"a": 7.616, "c": 6.667}, "sites": [["Ba", "6h", 0.8413, 0.6826, 0.25], ["Bi", "2c", "1/3", "2/3", 0.25], ["N", "2a", 0, 0, 0]], "relaxed_in": "r²SCAN+rVV10", "starting_structure": "a calculated one from the Materials Project"}, "ground_state": {"method": "r²SCAN+rVV10", "program": "dft", "energy_above_hull_meV_per_atom": 0, "magnetic_order": "none"}, "notes_on_the_results": {"notes": ["Two bands meet at the conduction bottom.", "The remaining notes are on the crystal's structure and ground state.", "Learned potentials relaxed some other structures of this formula and put them higher, and DFT didn't calculate them, so one may still be lower."]}, "run_times": {"this_property": ["r²SCAN+rVV10 single point with band energies (10 atoms, 36 k-points, bands at 28 k-points): 20 s on 4 vCPUs (Intel Xeon).", "r²SCAN+rVV10 single point with band energies, 5 runs (10 atoms, 36 k-points): from 7 s (bands at 117 k-points) to 37 s (bands at 320 k-points) on 16 vCPUs, summing to 1.8 min.", "BoltzTraP2, band interpolation and Boltzmann transport (10 atoms, 9 bands, 349 irreducible k-points): 9 s on 4 vCPUs (Intel Xeon).", "Together these used 31 vCPU-minutes."]}}